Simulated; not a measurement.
{"formula": "WMoSe4", "space_group": "P-6m2", "property": "vacancy", "of": {"defect": "W vacancy", "charge": 0}, "method": {"name": "r²SCAN+rVV10 supercell, relaxed in a fixed cell", "program": "dft", "known_error": "In 25 pure metals the vacancy's energy was 0.3 eV from the measured one on average and up to 1.1 eV off, and five vacancies other than O's in compounds with a gap were 0.2 to 1.1 eV too low; no alloy or metallic compound was checked, and of magnetic compounds only two oxides, whose O vacancies were 0.3 and 0.9 eV too high."}, "notes": ["It is in a supercell of 72 atoms that repeats every 11.4 Å.", "In the compound the chemical potential of W is at most its element's, and wherever it is lower, the vacancy costs less by as much.", "Only the neutral defect was calculated, though in a crystal with a gap a charged one may cost less.", "The values leave out spin–orbit coupling."], "caution": "Some of these results are doubtful; see the notes after them.", "values": {"formation_energy_with_its_atom_put_in_its_element_eV": 5.4, "element_as": "bcc W (space group Im-3m)", "change_of_net_moment_muB": 0.0}, "structure": {"cell": {"a": 3.302, "c": 13.122}, "sites": [["W", "1a", 0, 0, 0], ["Mo", "1d", "1/3", "2/3", 0.5], ["Se", "2g", 0, 0, 0.3736], ["Se", "2h", "1/3", "2/3", 0.1269]], "relaxed_in": "r²SCAN+rVV10", "starting_structure": "a calculated one from the Alexandria database"}, "ground_state": {"method": "r²SCAN+rVV10", "program": "dft", "energy_above_hull_meV_per_atom": 1, "magnetic_order": "none"}, "notes_on_the_results": {"notes": ["With no atom moved, it would take 5.68 eV in a run without spin, and perhaps far less with spin.", "Relaxing moves the nearest atoms: 6 Se by 0.01 Å outwards.", "The crystal's gap in r²SCAN+rVV10 is 1.02 eV, and the vacancy leaves 6.0 empty states in it, about 0.4 eV above the valence band.", "A learned potential (PET-OMat) gave DFT its first guess, and found no other low minimum by pushing the atoms around this vacancy. Five further starting structures for DFT had a new bond or two between the vacancy's anions. One of those gave the lowest form, though those anions moved apart again. Also relaxed: the same site from a starting structure with bonded anions, 0.05 eV higher (its largest move is Se's 0.21 Å); the same site from its first guess, 0.07 eV higher (its largest move is W's 0.08 Å).", "The remaining notes are on the crystal's structure and ground state.", "At its size, the gap in r²SCAN+rVV10 is typically 20 to 40% too narrow, by our tests, and can be under half the real one."]}, "run_times": {"this_property": ["The learned potential PET-OMat, relaxations of a supercell with a vacancy (71 atoms, 1 defect position): 27 s on 16 vCPUs (Intel Xeon).", "r²SCAN+rVV10 relaxation in a fixed cell, 9 runs (2×2×2 k-mesh): from 47 s (71 atoms, 5 steps) to 5.2 min (71 atoms, spin-polarised, 11 steps) on 16 vCPUs, summing to 20 min.", "r²SCAN+rVV10 single point, 16 runs (71 atoms): from 25 s (2×2×2 k-mesh) to 2.7 min (2×2×2 k-mesh, spin-polarised) on 16 vCPUs (AMD EPYC), summing to 22 min.", "r²SCAN+rVV10 single point, 2 runs (6 atoms): 5 s (96 k-points) and 6 s (216 k-points) on 4 vCPUs (AMD EPYC).", "Together these used 11 vCPU-hours.", "Its runs, timed or not, include those on the perfect crystal, but not any shared ones behind its element's energy."]}}